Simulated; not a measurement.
{"formula": "K2NiTe2", "space_group": "Immm", "property": "orbital make-up of the electronic states", "method": {"name": "r²SCAN+rVV10, with Löwdin's projections of the states", "program": "our DFT code", "known_error": "In our tests on 61 crystals, our DFT code and VASP agreed within 0.05 eV on a centre and 1 point on a share nine times in ten, but another choice of orbitals often changes a share by 10 to 60% of itself, and typically moves a centre by 0.1 eV, or by 0.3 for an early metal's d and 0.7 for a metal's p."}, "notes": ["Our DFT code projects the states on free atoms' orbitals, made orthogonal by Löwdin's method, and our own script averages over energy, so counts and shares are approximate.", "A shell's centre is the mean energy of the middle 80% of its filled states, over all its element's atoms, and its marks are the means around their 10% and 90% points. Its count includes its share of the bonds, so a formally empty shell has one too.", "Energies are from the valence-band top, and states are counted down to −12 eV, or −17 for K 3p, Te 5s and Te 5p. A shell may have gaps between its marks, so its centre is a mean and needn't be a level. Weight in a distant band can pull a mark far out, and the centre too.", "The shares of the highest filled and the lowest empty state are means over any states that are degenerate with them. Those within 0.3 eV can differ, since a flatter band nearby can outweigh that state.", "The rest of the states lies in shells that aren't named, such as most elements' outer s, or in no orbital, as between the atoms. Most metals' empty p shells aren't projected on, so their neighbours' counts and shares take in part of that weight.", "These states are calculated without spin–orbit coupling, which would split Te 5p.", "The remaining notes are on the crystal's structure and ground state.", "Without spin–orbit coupling, a narrow gap in r²SCAN+rVV10 of a compound of Sb, Te, Hg or Tl can be too wide as well as too narrow."], "caution": "The crystal's structure or ground state is in some doubt; see the notes after the results.", "structure": {"cell": {"a": 3.821, "b": 7.837, "c": 10.192}, "sites": [["K", "4i", 0, 0, 0.3013], ["Ni", "2b", 0, 0.5, 0.5], ["Te", "4g", 0, 0.2124, 0]], "relaxed_in": "r²SCAN+rVV10", "starting_structure": "a calculated one, made by putting other elements into a structure from the Materials Project or the Crystallography Open Database and relaxing it with the learned potential PET-OMat"}, "values": {"filled_shells": {"K 3p": {"electrons_per_atom": 6.0, "centre_eV": -14.59, "lower_mark_eV": -14.7, "upper_mark_eV": -14.5}, "Ni 3d": {"electrons_per_atom": 9.0, "centre_eV": -1.09, "lower_mark_eV": -2.8, "upper_mark_eV": -0.3}, "Te 5s": {"electrons_per_atom": 1.8, "centre_eV": -10.87, "lower_mark_eV": -11.7, "upper_mark_eV": -9.1}, "Te 5p": {"electrons_per_atom": 4.8, "centre_eV": -2.44, "lower_mark_eV": -4.2, "upper_mark_eV": -0.6}}, "shares_within_0.3_eV_of_the_valence_band_top_percent": {"Ni 3d": 67, "Te 5p": 29, "the rest": 4}, "shares_within_0.3_eV_of_the_conduction_band_bottom_percent": {"Ni 3d": 45, "Te 5p": 38, "Te 5s": 7, "the rest": 11}, "shares_of_the_highest_filled_state_percent": {"Ni 3d": 68, "Te 5p": 31, "the rest": 1}, "shares_of_the_lowest_empty_state_percent": {"Ni 3d": 48, "Te 5p": 32, "Te 5s": 8, "the rest": 12}}, "ground_state": {"method": "r²SCAN+rVV10", "program": "our DFT code", "energy_above_hull_meV_per_atom": 36, "magnetic_order": "none"}, "notes_on_the_results": {"notes": ["The highest energy at which K 3p holds most of the states is −14.47 eV, and the next band begins 2.45 eV above that.", "The remaining notes are on the crystal's structure and ground state.", "Learned potentials relaxed some other structures of this formula and put them higher, and DFT didn't calculate them, so one may still be lower."]}, "run_times": {"this_property": ["Our DFT code, r²SCAN+rVV10 single point with density of states (5 atoms, 9×9×9 k-mesh, 16×16×16 k-mesh for the density of states): 13 s on 16 vCPUs (AMD EPYC)."]}}